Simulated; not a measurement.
{"formula": "ZnS", "space_group": "P3m1", "property": "point defect", "of": {"defect": "S on Zn's site", "site": ["Zn", "1b", "1/3", "2/3", 0.1251]}, "method": {"name": "HSE06 supercell at one k-point, with the atoms held where r²SCAN left them after a search in PBEsol, and corrected for its size", "program": "VASP 6.6.1, with our DFT code for the band gap and the permittivities, and pydefect 0.10.1 for the correction"}, "notes": ["Only the nearest neighbours are listed, so longer bonds may be left out.", "The remaining notes are on the crystal's structure and ground state.", "The gap in r²SCAN is typically 20 to 30% too narrow, by our tests."], "caution": "Some of these results are doubtful; see the notes after them.", "values": {"host_band_gap_eV": 3.38, "stable_charges": [2, 1, 0, -1, -2], "transition_levels": [{"charges": "+2/+1", "above_valence_band_eV": 0.06, "below_conduction_band_eV": 3.32}, {"charges": "+1/0", "above_valence_band_eV": 0.71, "below_conduction_band_eV": 2.68}, {"charges": "0/-1", "above_valence_band_eV": 2.0, "below_conduction_band_eV": 1.39}, {"charges": "-1/-2", "above_valence_band_eV": 2.06, "below_conduction_band_eV": 1.32}]}, "structure": {"cell": {"a": 3.81, "c": 24.91}, "sites": [["Zn", "1a", 0, 0, 0], ["Zn", "1a", 0, 0, 0.2504], ["Zn", "1a", 0, 0, 0.6253], ["Zn", "1b", "1/3", "2/3", 0.1251], ["Zn", "1b", "1/3", "2/3", 0.3755], ["Zn", "1b", "1/3", "2/3", 0.7502], ["Zn", "1c", "2/3", "1/3", 0.5004], ["Zn", "1c", "2/3", "1/3", 0.8751], ["S", "1a", 0, 0, 0.0937], ["S", "1a", 0, 0, 0.3442], ["S", "1a", 0, 0, 0.719], ["S", "1b", "1/3", "2/3", 0.2189], ["S", "1b", "1/3", "2/3", 0.4691], ["S", "1b", "1/3", "2/3", 0.8439], ["S", "1c", "2/3", "1/3", 0.594], ["S", "1c", "2/3", "1/3", 0.9688]], "relaxed_in": "r²SCAN", "starting_structure": "a calculated one from the Materials Project"}, "ground_state": {"method": "r²SCAN", "program": "our DFT code", "energy_above_hull_meV_per_atom": 0, "magnetic_order": "none"}, "notes_on_the_results": {"notes": ["Charges from +4 to −2 were calculated, in a supercell of 112 atoms whose images lie 10.1 Å apart. There, at one mean-value k-point, away from Γ, VASP relaxed 29 defect structures with PBEsol, and then, with r²SCAN, the best at each charge that the defect held. A relaxation stops, often at its first step in the second functional, once it is predicted to gain under 4 meV more in the first or 8 meV in the second, and that gain is counted. One that runs out of steps may have up to 50 meV left. The size correction (after Kumagai and Oba) uses a static permittivity of 8.5 to 8.6 by axis. Of three sites it is on the one that is lowest at a charge of +4, by 0.05 and 0.09 eV in PBEsol. Its other charges were started only there, and on another site its levels may differ. Of the eight sites that Zn has, only three were calculated.", "VASP then ran HSE06 on five of the defect's structures and on the perfect cell, with the atoms held. Those are the states that were stable in r²SCAN or might become so, and the hybrid hasn't tested any other charge. The valence-band top is the perfect cell's highest level, moved by r²SCAN's step from its k-point to the true top, and the gap of 3.4 eV is HSE06's by our DFT code.", "As the Fermi level rises through the gap, the defect's charge goes from +2 to +1, then 0, then −1, then −2. (+2/+1) lies 0.06 eV above the valence-band top and 3.32 eV below the conduction-band bottom. (+1/0) lies 0.71 eV above the valence-band top and 2.68 eV below the conduction-band bottom. (0/−1) lies 2.00 eV above the valence-band top and 1.39 eV below the conduction-band bottom. (−1/−2) lies 2.06 eV above the valence-band top and 1.32 eV below the conduction-band bottom.", "Counting from the valence-band top, the study from r²SCAN's energies, in the same gap, has (+2/+1) at 0.35 eV; (+1/0) at 0.76 eV; (0/−1) at 1.97 eV; (−1/−2) at 2.01 eV.", "At a charge of +2, it has 2 S at 2.08 to 2.15 Å, where Zn had 4 S at 2.34 Å (of which 2 S are now 2.68 Å away). At a charge of +1, with one unpaired electron and 84% of the atoms' spin on three S, it has 2 S at 2.10 to 2.15 Å, where Zn had 4 S at 2.34 Å (of which 2 S are now 2.84 Å away), and lies 0.4 Å off the site. At a charge of 0, it has 3 S at 2.34 Å, where Zn had 4 S at 2.34 Å (of which 1 S is now 3.22 Å away), and lies 0.8 Å off the site. At a charge of −1, with one unpaired electron and 59% of the atoms' spin on one S, it has 1 S at 2.10 Å, where Zn had 4 S at 2.34 Å (of which 3 S are now 2.62 to 3.23 Å away), and lies 1.0 Å off the site. At a charge of −2, it has 1 S at 2.08 Å and 1 Zn at 2.26 Å, where Zn had 4 S at 2.34 Å (of which 3 S are now 2.77 to 3.39 Å away), and lies 1.6 Å off the site, and one S atom has moved 0.9 Å away from the defect's site.", "That near the valence-band top, and at so high a charge, (+2/+1) may not lie in the gap at all, given the error of the correction for the cell's size.", "The charge −1 is stable by only 0.03 eV, which is within this method's error, so it may not be stable at all. HSE06 often makes so wide a gap too narrow, by a few tenths of an eV or, in the widest, by over 2 eV, so levels may lie further from one edge or both than is given, and one just inside the true gap may be missed.", "Another form of this crystal is 1 meV per atom lower, so this one may be unstable to a distortion that this supercell can't hold."], "on_the_method": {"known_error": "This sort of defect wasn't checked systematically, but donors' levels deeper than 0.1 eV were 0.3 eV from measured ones on average, and anion vacancies' 0.5 eV."}}, "run_times": {"this_property": ["Our DFT code, r²SCAN single point (16 atoms, 36 k-points): 10 s on 4 vCPUs (AMD EPYC).", "Our DFT code, HSE06 single point (16 atoms, 36 k-points): 42 s on 16 vCPUs (AMD EPYC).", "Our DFT code, r²SCAN single point with band energies (16 atoms, 144 k-points, bands at 4 k-points): 22 s on 4 vCPUs (AMD EPYC).", "Our DFT code, r²SCAN DFPT Γ-point phonons, permittivity and Born charges with their ground state (16 atoms, 98 k-points, further k-points of its own for the field's response): 89 s on 16 vCPUs (AMD EPYC).", "pydefect, finite-size charge corrections, 31 runs: 2 to 3 s each on 4 vCPUs, summing to 77 s.", "Its runs, timed or not, include those on the perfect crystal, and the semilocal search for the defect's structures."]}}